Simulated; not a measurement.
{"what": "The least recoil energy that knocks HfF₄ off a surface, as in sputtering and in the ion step of plasma atomic layer etching", "surface": "a rearranged form of amorphous HfO₂ with F, then modified (O replaced by 2 F: 3 in the cell, or 2.5 per nm²)", "kick": "It's given to the group HfF₄, led by its Hf, with ligands that it shared with its neighbours, along the outward normal. All its atoms get the same velocity, whereas a real collision usually hits one. Of a recoil of the Hf alone, only 70% would be the motion of the group as a whole, so its threshold could be quite different.", "series": "Other records change the material, its ending, the modifier, its coverage, the kicked atoms or the angle.", "method": "Born–Oppenheimer molecular dynamics in plane-wave PAW DFT, with r²SCAN in VASP, a cutoff of 400 eV and no dipole correction. It has Γ alone, Gaussian smearing of 0.08 eV, whose free energy it follows, and the PAW files F, H, Hf_pv and O.", "search": "The kicked atoms are given one common velocity, and the rest start still, at 0 K. Velocity Verlet moves them on VASP's forces, with no thermostat and a time step that keeps each move under about 0.1 Å. As bonds stretch, the electrons are solved again from spin-polarised starts, and a lower state is taken. A trial near the threshold then goes back to about where that state became the lower. The energy that it still gains is added to the outward motion of the kicked atoms and their ligands. A trial ends once the leading atom has turned back, or has come clear, with whatever it carries, by 2.5 Å more than the covalent radii's sum and at least 4 Å, or by 0.8 Å less once it's over the whole slab and pulled by under 0.2 eV/Å. One that does neither in 1.6 ps or 700 steps, or that nears the slab's next image, counts as not leaving. One that is clear counts as leaving if it has energy to spare. That is its kinetic energy along the normal, less the binding that remains and the numerical drift of the total energy, of which a hot molecule, or one with atoms that weren't kicked, is charged only its rise's share. The binding comes from the slab and the fragment calculated apart, each neutral and as it stands. Kicks are tried until one that takes it off and one that doesn't lie within 6%. That assumes that a stronger kick never does less, which can fail where the atom runs into others or can take them with it. Where that seemed likely, a weaker kick was tried too.", "limits": "This is one site and one direction, and counts only the first flight. What leaves is taken to be neutral, and the electrons stay in their lowest state that was found. Their total spin is free to change, which a real flight may be too quick for, and would then cost more. There are no vibrations, which would spread the threshold, and no spin–orbit coupling, which would lower it for a heavy open-shell atom. It isn't the ion energy at which sputtering begins, since an ion passes on only part of its energy, and that has to be turned outwards.", "check_against_measurements": "Three thresholds in r²SCAN were checked against electron-beam damage. A threshold's largest part is the energy to free an atom, which was checked by 24 elements' cohesive energies, without zero-point or spin–orbit terms. In r²SCAN those are a mean of 0.36 eV (6%) off, and the differences between elements 0.51 eV (25%), of which 94% have the right sign. The three thresholds meet the marks that were set beforehand, and those differences miss theirs, of 20%. Neither check has a surface of this sort, so it's unchecked.", "slab": "Hf₂₈F₁₄H₆O₅₂, over 119 Å². The slab was cut from a glass that the learned potential PET-MAD-S 1.6 quenched from the melt, and that r²SCAN+rVV10 relaxed to zero stress. Its lower part is held, and carries three split water molecules. That potential placed the water, and annealed the slab, and r²SCAN+rVV10 then chose among several forms. The top's F atoms took the places of the hydroxyls from four split water molecules. This is one patch of 1.2 nm² of one glass, whose sites differ from each other and from other patches'. All that, and any count in its name, describes the surface as it was first made. A further search with nothing added, on learned potentials and then in DFT, found a rearranged form, which is the start here. Its energy against the first, in eV a cell, is -0.29 in r²SCAN+rVV10, -0.28 in RPBE and -0.23 in rev-vdW-DF2. Back bonds broken: 5 Hf–F and 4 Hf–O. New ones: 3 Hf–O and 4 Hf–F. A real surface needn't have this form. The modified layer is the lowest, in r²SCAN+rVV10 in our DFT code, of those that learned potentials proposed after 6,030 trial structures. A plasma leaves a layer that is less ordered, and often thicker. Its lattice is r²SCAN+rVV10's, from our DFT code. Its free atoms were relaxed in r²SCAN in VASP, to a largest force of 0.03 eV/Å.", "threshold_in_r²SCAN": {"eV": 8.79, "between_eV": [8.68, 9.157], "found": "where the spare energy vanishes, by interpolation", "the_Hf_leaves_just_above_it_as": "HfF₄", "ratio_to_the_frozen_removal_energy": 0.76, "note": "After a kick of 8.68 eV, HfF₄ comes clear, but too slowly along the normal to get away. It then still has 0.6 eV of sideways motion, and wasn't followed further, so it might bounce off, and a kick under this threshold remove it in the end."}, "the_kicked_atoms": {"about": "In r²SCAN, before the kick. Bonds are judged by distance, up to 1.25 times the covalent radii's sum, but none is counted between a compound's cations, and only one for an H on a non-metal. Bader's charges scatter by about 0.1 e between like atoms.", "kicked_mass_Da": 254.5, "depth_of_the_Hf_under_the_highest_atom_Å": 1.86, "bonds_to_the_rest_Å": {"Hf–F": [2.17], "Hf–O": [1.95], "F–Hf": [2.08, 2.1, 2.25]}, "bonds_within_the_group_Å": {"Hf–F": [1.87, 2.06, 2.08, 2.14]}, "Bader_charges_e": {"the_kicked_Hf": 2.76, "the_whole_group": -0.12, "mean_of_the_atoms_that_hold_it": {"F": -0.79, "Hf": 2.74, "O": -1.23}}, "the_slab's_gap_on_these_k_points_eV": 4.51}, "frozen_removal_energy": {"about": "The energy to take the kicked atoms far away with every atom frozen, theirs and the slab's, as single points on the r²SCAN structure. The slab and the free atoms are each neutral, and each the lowest that a few starting spins led to. The other methods start from r²SCAN's electronic states, and only rVV10 has long-range dispersion. Nothing relaxes, so it's more than a desorption energy.", "eV": {"r²SCAN": 11.59, "r²SCAN+rVV10": 12.04, "PBEsol": 10.79, "RPBE": 8.93, "HSE06": 11.26}, "the_methods": "agree that it costs energy", "spread_eV": 3.11, "spread_%_of_r²SCAN's": 26.8, "moments_in_r²SCAN_μB": {"free HfF₄": 0, "the slab that is left": 0.0}}, "trials_in_r²SCAN": [{"kick_eV": 8.68, "outcome": "HfF₄ comes clear, but would fall back", "after_fs": 377, "steps_calculated": 127, "highest_rise_of_the_group's_centre_Å": 3.52, "binding_that_remains_eV": 0.23, "spare_eV": -0.16, "drift_of_the_total_energy_%_of_the_kick": 7.8}, {"kick_eV": 9.157, "outcome": "HfF₄ leaves", "after_fs": 281, "steps_calculated": 95, "highest_rise_of_the_group's_centre_Å": 3.46, "binding_that_remains_eV": 0.05, "spare_eV": 0.52, "drift_of_the_total_energy_%_of_the_kick": 5.7}, {"kick_eV": 9.912, "outcome": "HfF₄ leaves", "after_fs": 224, "steps_calculated": 76, "highest_rise_of_the_group's_centre_Å": 3.4, "binding_that_remains_eV": 0.23, "spare_eV": 1.14, "drift_of_the_total_energy_%_of_the_kick": 4.5}, {"kick_eV": 16.52, "outcome": "HfF₄ leaves", "after_fs": 132, "steps_calculated": 51, "highest_rise_of_the_group's_centre_Å": 3.57, "kinetic_energy_along_the_normal_eV": 7.43, "binding_that_remains_eV": -0.03, "spare_eV": 7.18, "drift_of_the_total_energy_%_of_the_kick": 2.2}], "the_slowest_flight_that_left": {"about": "In r²SCAN, after the kick of 9.157 eV. The rise, the kinetic energy and the pull are along the normal, for the centre of mass of the kicked atoms with any ligands that hung on them, less any that have broken away. Their moment is that within the PAW spheres, which hold only part of it.", "columns": ["fs", "rise_Å", "kinetic_energy_eV", "the_cell's_potential_energy_eV", "pull_back_eV_per_Å", "moment_μB"], "rows": [[20.04, 0.51, 7.43, 1.43, 5.22, 0.0], [44.04, 1.02, 4.74, 3.22, 4.93, 0.0], [74.04, 1.51, 2.7, 5.2, 3.21, 0.0], [116.04, 2.03, 1.49, 6.24, 1.42, 0.0], [167.04, 2.52, 1.08, 6.81, 0.47, 0.0], [224.04, 3.01, 0.86, 6.5, 0.33, 0.0]], "hardest_pull_eV_per_Å": 5.39, "at_a_rise_of_Å": 0.71, "as_HfF₄_comes_clear": {"angle_from_the_normal_deg": 36, "kinetic_energy_of_its_sideways_motion_eV": 0.4, "kinetic_energy_of_its_rotation_and_vibration_eV": 0.32, "kinetic_energy_of_the_slab_eV": 1.9, "largest_move_of_an_atom_of_the_slab_Å": 2.53}}, "tests_of_the_method": {"The frozen removal energy in r²SCAN on a shifted 2×2 mesh": {"eV": 11.59, "difference_eV": 0.0, "difference_%": 0.0}}, "structure": {"about": "In Å, with atoms counted from 0.", "cell": [[11.045, 0.0, 0.0], [-0.301, 10.819, 0.0], [0.0, 0.0, 26.9]], "symbols": ["O", "O", "O", "Hf", "Hf", "O", "O", "O", "Hf", "O", "Hf", "Hf", "O", "O", "O", "O", "O", "Hf", "O", "Hf", "Hf", "O", "O", "O", "O", "O", "O", "Hf", "O", "O", "Hf", "O", "Hf", "Hf", "O", "Hf", "O", "O", "O", "Hf", "O", "H", "H", "O", "H", "H", "O", "H", "H", "O", "O", "O", "O", "O", "O", "Hf", "Hf", "O", "Hf", "O", "O", "Hf", "O", "O", "O", "O", "Hf", "O", "Hf", "O", "Hf", "O", "O", "Hf", "Hf", "Hf", "Hf", "O", "O", "Hf", "O", "F", "O", "Hf", "F", "F", "F", "F", "F", "F", "F", "O", "F", "O", "F", "F", "F", "Hf", "F", "F"], "positions": [[4.261, 1.958, 4.916], [9.528, 8.735, 4.066], [10.165, 4.413, 4.75], [1.026, 4.792, 4.981], [-0.088, 9.996, 4.558], [4.146, 7.474, 2.655], [6.901, 8.256, 4.61], [1.971, 3.436, 3.627], [3.057, 7.979, 4.209], [5.046, 4.194, 6.951], [2.333, 1.742, 4.914], [5.618, 2.347, 6.356], [9.872, 0.572, 5.287], [7.57, 2.533, 5.751], [1.544, 9.102, 3.87], [0.983, 5.385, 6.872], [2.018, 6.307, 4.3], [8.725, 8.243, 5.782], [9.403, 6.454, 6.39], [8.717, 4.309, 6.109], [5.617, 9.168, 6.042], [10.53, 9.066, 6.431], [4.279, 2.08, 8.061], [5.564, 0.263, 6.567], [1.72, 0.124, 5.932], [3.958, 7.954, 6.117], [6.887, 7.56, 6.973], [8.797, 1.012, 6.78], [7.66, 9.826, 6.836], [9.74, 2.813, 7.216], [-0.152, 6.857, 7.828], [7.726, 4.499, 7.956], [0.732, 10.249, 7.7], [0.517, 3.438, 7.92], [1.548, 3.061, 6.13], [6.206, 5.764, 7.69], [1.466, 8.172, 7.661], [6.846, 1.814, 8.203], [5.192, 9.052, 8.168], [3.387, 7.977, 8.179], [6.962, 5.309, 5.578], [6.879, 6.044, 4.958], [6.892, 8.544, 3.691], [1.034, 0.885, 3.479], [0.503, 1.544, 3.021], [2.618, 3.776, 3.006], [4.565, 9.685, 4.312], [4.377, 10.627, 4.22], [3.936, 6.808, 2.0], [4.21, 6.126, 8.337], [9.396, 8.067, 8.797], [10.0, 0.206, 8.232], [10.336, 5.017, 8.634], [5.775, 4.233, 9.636], [2.819, 10.172, 8.557], [5.162, 0.311, 8.697], [7.369, 8.694, 8.755], [1.019, 1.525, 8.375], [7.47, 3.172, 9.546], [0.122, 3.122, 10.246], [0.454, 6.846, 9.9], [4.585, 5.138, 13.026], [6.776, 6.834, 9.406], [0.437, 9.856, 9.692], [4.306, 0.416, 10.544], [6.715, 10.444, 9.537], [10.755, 1.048, 9.994], [8.392, 4.673, 10.721], [10.427, 5.098, 10.611], [8.784, 1.712, 10.32], [2.284, 10.121, 10.71], [7.944, 8.62, 10.894], [3.019, 8.111, 10.213], [10.193, 8.538, 10.745], [7.574, 6.52, 11.199], [7.939, 0.061, 11.256], [5.017, 0.992, 12.474], [9.604, 10.444, 11.322], [1.086, 5.044, 11.686], [1.664, 2.943, 11.872], [9.579, 6.746, 11.615], [3.539, -0.684, 12.533], [0.955, 8.535, 11.851], [1.98, 6.9, 11.413], [3.187, 6.752, 13.101], [3.165, 1.775, 12.802], [4.788, 5.254, 14.884], [6.148, -0.719, 12.052], [2.076, 4.406, 8.905], [5.252, 3.211, 12.76], [3.697, 5.536, 11.083], [1.153, 11.83, 11.132], [2.804, 4.086, 13.208], [6.199, 6.079, 12.466], [7.339, 1.143, 12.855], [0.213, 2.68, 13.07], [5.102, 0.611, 14.311], [4.062, 3.968, 8.786], [3.311, 3.07, 10.544], [6.295, 1.86, 10.845]], "held_atoms": [0, 1, 2, 3, 4, 5, 6, 7, 8, 9, 10, 11, 12, 13, 14, 15, 16, 17, 18, 19, 20, 21, 22, 23, 24, 25, 26, 27, 28, 29, 30, 31, 32, 33, 34, 35, 36, 37, 38, 39, 40, 41, 42, 43, 44, 45, 46, 47, 48], "kicked_atoms": [61, 86, 89, 92, 84], "direction_of_the_kick": [0, 0, 1], "moves_of_over_0.2_Å_by_the_end_of_the_trial_at_9.157_eV": {"O 59": [-0.13, -0.15, 0.33], "Hf 61": [0.55, 0.5, 3.64], "O 69": [-0.11, -0.18, 0.01], "Hf 75": [-0.03, -0.2, 0.07], "Hf 76": [0.04, -0.3, -0.04], "O 78": [0.22, -0.08, -0.22], "F 84": [2.25, 0.6, 2.82], "F 85": [0.38, 0.27, -0.27], "F 86": [0.08, 0.42, 3.68], "F 87": [-0.02, -0.29, 0.06], "F 89": [1.43, 1.43, 3.56], "F 90": [-0.94, 1.28, 1.97], "F 92": [1.24, 0.84, 2.11], "O 93": [0.48, 0.04, 0.15], "F 94": [-0.09, -0.23, 0.05], "F 95": [1.18, 0.46, 0.51], "F 96": [-0.03, 0.44, -0.02], "F 98": [0.08, 0.29, 0.03]}}, "run_times": ["r²SCAN relaxation in VASP (100 atoms): 613 s on 16 vCPUs (AMD EPYC).", "single point in VASP (r²SCAN), 8 runs (95 to 100 atoms): 226 to 915 s each on 16 vCPUs (AMD EPYC, Intel Xeon).", "single points of a free atom or molecule in VASP, in several spin states (r²SCAN), 5 runs (5 atoms): 152 to 1,296 s each on 16 vCPUs (AMD EPYC, Intel Xeon).", "a leg of a r²SCAN trajectory in VASP, 9 runs (100 atoms): 2,406 to 4,978 s each on 16 vCPUs (AMD EPYC, Intel Xeon).", "single points in VASP (r²SCAN, r²SCAN+rVV10, PBEsol, RPBE), 2 runs (95 to 100 atoms): 255 to 356 s each on 16 vCPUs (AMD EPYC).", "single points of a free atom or molecule in VASP, in several spin states (r²SCAN, r²SCAN+rVV10, PBEsol, RPBE) (5 atoms): 154 s on 16 vCPUs (AMD EPYC).", "r²SCAN single point in VASP, with Bader's charges by critic2 (100 atoms): 286 s on 16 vCPUs (AMD EPYC).", "single points in VASP (r²SCAN, HSE06), 2 runs (95 to 100 atoms): 839 to 1,329 s each on 16 vCPUs (AMD EPYC, Intel Xeon).", "single points of a free atom or molecule in VASP, in several spin states (r²SCAN, HSE06) (5 atoms): 258 s on 16 vCPUs (Intel Xeon)."]}